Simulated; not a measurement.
{"formula": "Cs2PdCl4", "space_group": "P4/mmm", "property": "lattice thermal conductivity", "of": {"temperature_K": 300}, "method": {"name": "the phonons' Boltzmann equation with three-phonon, four-phonon and isotope scattering, and wave-like tunnelling between branches, on forces from r²SCAN+rVV10", "program": "The DFT code, phono3py 4.13 and FourPhonon 1.3, with our own scripts for the force constants", "known_error": "In our test of r²SCAN near 300 K on 7 crystals with such strongly damped phonons, it was typically a factor of 1.4 from the measured value, and mostly too low."}, "notes": ["The conductivity is a mean over directions, for the perfect lattice as it is at 0 K, whether or not that survives to this temperature.", "The force constants were fitted to the forces in 98 randomly displaced supercells, with Born charges found by perturbation theory with r²SCAN.", "The strongest bonds set the cubic forces' share, which says little of a loosely held atom.", "The carriers' medians are weighted by the heat that each mode carries, and that of the free path needn't be the product of the other two. These medians follow whichever modes still carry the heat, so more scattering can raise them.", "Branches are counted from the lowest at each wavevector.", "The phonons' mesh has 2,057 wavevectors, and a listed mode's share of the heat is that of all its equivalent wavevectors together. The modes nearest Γ also stand for the longer waves that the mesh misses, so their shares, and those of the lowest frequencies, depend on the mesh.", "Tunnelling between branches is in the conductivity, and is left out of the shares of the heat and of the medians.", "Wavevectors q are in the reciprocal axes of the conventional cell.", "The remaining notes are on the crystal's structure and ground state.", "In our tests on compounds of Rh, Ir, Pd, Pt or Au with oxygen or a halogen, the gap in r²SCAN+rVV10 was typically 30 to 50% narrower than HSE06's, which may itself be too wide."], "caution": "Some of these results are doubtful; see the notes after them.", "values": {"conductivity_W_per_m_K": 0.77, "conductivity_by_axis_W_per_m_K": {"a": 0.69, "b": 0.69, "c": 0.92}, "isotopically_pure_conductivity_W_per_m_K": 0.77, "conductivity_in_100_nm_grains_W_per_m_K": 0.62, "conductivity_by_axis_within_one_100_nm_grain_W_per_m_K": {"a": 0.55, "b": 0.55, "c": 0.74}, "frequency_below_which_heat_is_carried_in_100_nm_grains_cm-1": {"50%": 28, "90%": 56}, "percent_of_heat_by_the_lowest_three_branches_in_100_nm_grains": 78, "lattice_thermal_diffusivity_mm2_per_s": 0.7, "isochoric_heat_capacity_MJ_per_m3_K": 1.1, "heat_carriers": {"median_free_path_nm": 13, "median_speed_km_per_s": 1.4, "median_lifetime_ps": 8.2, "percent_of_heat_capacity_that_carries_half_the_heat": 1.6}, "frequency_below_which_heat_is_carried_cm-1": {"50%": 24, "90%": 54}, "percent_of_heat_by_frequency_cm-1": {"0 to 10": 10, "10 to 20": 30, "20 to 30": 23, "30 to 40": 15, "40 to 50": 10, "50 to 60": 6, "60 to 70": 3, "over 70": 4}, "percent_of_heat_by_branch": {"1": 36, "2": 18, "3": 28, "4": 5, "5": 5, "6": 2, "7 to 21": 5}, "modes_that_carry_the_most_heat": [{"branch": 3, "at": "q = (1/11, 0, 0)", "equivalent_wavevectors": 4, "frequency_cm-1": 10, "speed_km_per_s": 2.5, "lifetime_ps": 100, "percent_of_heat": 5.3}, {"branch": 1, "at": "q = (1/11, 0, 1/17)", "equivalent_wavevectors": 8, "frequency_cm-1": 7, "speed_km_per_s": 1.2, "lifetime_ps": 190, "percent_of_heat": 4.0}, {"branch": 3, "at": "q = (0, 0, 1/17)", "equivalent_wavevectors": 2, "frequency_cm-1": 11, "speed_km_per_s": 2.5, "lifetime_ps": 110, "percent_of_heat": 3.0}, {"branch": 3, "at": "q = (1/11, 0, 1/17)", "equivalent_wavevectors": 8, "frequency_cm-1": 16, "speed_km_per_s": 2.7, "lifetime_ps": 17, "percent_of_heat": 1.9}, {"branch": 3, "at": "q = (1/11, 1/11, 0)", "equivalent_wavevectors": 4, "frequency_cm-1": 14, "speed_km_per_s": 2.4, "lifetime_ps": 42, "percent_of_heat": 1.7}, {"branch": 1, "at": "q = (1/11, 1/11, 0)", "equivalent_wavevectors": 4, "frequency_cm-1": 9, "speed_km_per_s": 1.5, "lifetime_ps": 98, "percent_of_heat": 1.6}, {"branch": 1, "at": "q = (1/11, 1/11, 1/17)", "equivalent_wavevectors": 8, "frequency_cm-1": 9, "speed_km_per_s": 1.3, "lifetime_ps": 54, "percent_of_heat": 1.2}, {"branch": 3, "at": "q = (1/11, 1/11, 1/17)", "equivalent_wavevectors": 8, "frequency_cm-1": 19, "speed_km_per_s": 2.6, "lifetime_ps": 13, "percent_of_heat": 1.2}], "heat_capacity_weighted_anharmonic_linewidth_percent_of_frequency": 6.2, "cubic_forces_at_classical_thermal_displacements_percent_of_harmonic": 25, "four_phonon_percent_of_heat_carrying_phonons_scattering": 14, "tunnelling_percent_of_conductivity": 11}, "structure": {"cell": {"a": 7.396, "c": 4.604}, "sites": [["Cs", "2e", 0, 0.5, 0.5], ["Pd", "1a", 0, 0, 0], ["Cl", "4j", 0.2218, 0.2218, 0]], "relaxed_in": "r²SCAN+rVV10", "starting_structure": "a measured one from the Crystallography Open Database"}, "ground_state": {"method": "r²SCAN+rVV10", "program": "dft", "energy_above_hull_meV_per_atom": 8, "magnetic_order": "none"}, "notes_on_the_results": {"notes": ["The conductivity would be 16% higher without four-phonon scattering, and unchanged in the relaxation-time approximation.", "Our own correction for the longest sound waves, which phono3py's mesh samples poorly, gives 8% of the conductivity.", "The grains' walls are taken to scatter every phonon. The conductivity in grains includes 0.09 W/(m K) of tunnelling, which was calculated again with the walls' scattering added to the modes' widths. The values by axis within one grain include tunnelling.", "Tunnelling isn't calculated again for the mean values without four-phonon scattering and with one isotope of each element, but is held at 0.09 W/(m K).", "By the fitted force constants, the lowest optical mode at Γ is 59 cm⁻¹, moving the atoms mostly perpendicular to c, with 84% of its kinetic energy on Cs; and the lowest mode of the waves that double the cell, at M, is 8 cm⁻¹, moving the atoms mostly perpendicular to c, with 83% of its kinetic energy on Cs and 17% on Cl. Under 40 cm⁻¹ the fit can be off by tens of cm⁻¹, and can hide a weak instability. A mode can be low because its atoms are heavy, so these shares needn't show which atom is held most loosely.", "At 300 K its phonons are strongly damped. Heat then also shifts their frequencies, which is left out, and can change the value by a third or more.", "In its harmonic spectrum, by frozen waves, a mode at Γ or on the zone's boundary is too soft, beside the calculation's noise, to be sure of its frequency or that it's real."]}, "run_times": {"this_property": ["Drawing of randomly displaced supercells: 1 s on 4 vCPUs (Intel Xeon).", "r²SCAN+rVV10 single point, 88 runs: from 4 s (28 atoms, 2×2×2 k-mesh) to 15 s (35 atoms, 12 k-points) on 16 vCPUs, summing to 13 min.", "r²SCAN+rVV10 single point, 14 runs (21 atoms): from 10 s to 14 s (both of those: 2×2×2 k-mesh) on 4 vCPUs (AMD EPYC), summing to 2.9 min.", "r²SCAN DFPT permittivity and Born charges with their ground state (7 atoms, 54 k-points, further k-points of its own for the field's response): 17 s on 4 vCPUs (AMD EPYC).", "phono3py and FourPhonon, phonon Boltzmann transport with three-phonon scattering and randomly sampled four-phonon processes, after a fit of force constants to given forces (7 atoms, 2,057 three-phonon q-points): 2.5 min on 16 vCPUs (AMD EPYC).", "Together these used 4.3 vCPU-hours."]}}